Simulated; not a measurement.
{"formula": "LiNbOsGe", "space_group": "F-43m", "property": "effective masses", "method": {"name": "r²SCAN without spin–orbit coupling or phonons, as the bare bands' conductivity masses, averaged over each edge's carriers at 300 K", "program": "The DFT code and BoltzTraP2 26.3.1", "known_error": "We have no test on the edges of a gap that may lie between d levels, whose masses depend strongly on the functional."}, "notes": ["The distance to the next band is the least at one k-point, among the states within 0.1 eV of the edge.", "Spin–orbit coupling on its heavy atoms can change the masses markedly.", "Spin–orbit coupling splits a degenerate valence top, and in our tests on nine cubic crystals made the holes' density-of-states mass 1.8 times lighter.", "The remaining notes are on the crystal's structure and ground state.", "In an intermetallic compound, boride, carbide or silicide of a transition metal, the gap in r²SCAN can be too wide as well as too narrow."], "caution": "Some of these results are doubtful; see the notes after them.", "structure": {"cell": {"a": 6.117}, "sites": [["Li", "4a", 0, 0, 0], ["Nb", "4c", 0.25, 0.25, 0.25], ["Os", "4b", 0.5, 0.5, 0.5], ["Ge", "4d", 0.75, 0.75, 0.75]], "relaxed_in": "r²SCAN", "starting_structure": "a calculated one from the Alexandria database"}, "values": {"electron_mass_mₑ": 0.36, "electron_density_of_states_mass_mₑ": 0.72, "effective_density_of_conduction_states_at_300_K_per_cm3": 1.5e+19, "conduction_bottom_at": "X", "distance_to_the_next_conduction_band_eV": 1.49, "hole_mass_mₑ": 0.5, "hole_density_of_states_mass_mₑ": 2.0, "effective_density_of_valence_states_at_300_K_per_cm3": 7.3e+19, "valence_top_at": "L", "distance_to_the_next_valence_band_eV": 0.0}, "ground_state": {"method": "r²SCAN", "program": "dft", "energy_above_hull_meV_per_atom": 0, "magnetic_order": "none"}, "notes_on_the_results": {"notes": ["Two bands meet at the valence top, to within 5 meV.", "The gap of these bands, 0.49 eV, is well under HSE06's with spin–orbit coupling, 0.85, but HSE06 can overstate the gaps of such compounds, so either may be the nearer."]}, "run_times": {"this_property": ["r²SCAN single point with band energies, 6 runs (4 atoms, 7×7×7 k-mesh): from 7 s (bands at 45 k-points) to 25 s (bands at 320 k-points) on 4 vCPUs (Intel Xeon), summing to 82 s.", "BoltzTraP2, band interpolation and Boltzmann transport (4 atoms, 3 bands, 472 irreducible k-points): 50 s on 4 vCPUs (AMD EPYC).", "Together these used 8.8 vCPU-minutes."]}}